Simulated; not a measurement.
{"formula": "Sr4Cu3Mn2O4S4", "space_group": "Ibam", "property": "relaxed structure and formation energy", "method": {"name": "r²SCAN", "program": "dft", "known_error": "On magnetic metals in our tests, it missed measured formation enthalpies by 0.08 eV per atom and volumes by 2% on average. Its competing phases and elements may have used one too. Put on one zero, their energies agreed within 0.13 meV per atom in nine of ten, but about one magnetic run in fifty ended in another state."}, "notes": ["The hull is built from a list of measured and predicted phases of these elements, in the same method. Most of those were relaxed by a learned potential and then loosely by DFT, which in a few left the potential's cell as it was.", "In our tests the cohesive energies of 22 transition metals missed by 0.4 eV per atom on average, and a compound carries its elements' errors in proportion.", "The states at the Fermi level are averaged over about 0.1 eV.", "A label such as Cu1 counts that element's sites, in the structure's order.", "r²SCAN can give a metal moments that are too large, or that the real one lacks, and can choose the wrong order."], "caution": "Some of these results are doubtful; see the notes after them.", "values": {"formation_energy_eV_per_atom": -1.9, "energy_above_hull_meV_per_atom": 21, "cohesive_energy_eV_per_atom": 4.75, "band_gap_eV": 0.0, "states_at_fermi_level_per_eV_per_atom": 0.05, "unenhanced_sommerfeld_coefficient_mJ_per_K2_per_mol_of_atoms": 0.11, "density_g_per_cm3": 5.11, "volume_Å3_per_atom": 16.13, "magnetic_order": "antiferromagnetic", "kind_of_order_is_decided_in_this_method": false, "net_moment_μB_per_formula_unit": 0.0, "dimensions_of_bonding": 3, "is_polar": false, "nearest_neighbours_Å": {"Mn–O": 1.98, "Cu–S": 2.39, "Sr–O": 2.61}, "neighbours": {"Sr": "4 O (1 at 2.61, 1 at 2.64 and 2 at 2.65 Å) and 4 S (2 at 3.07 and 2 at 3.09 Å)", "Cu1": "4 S at 2.39 Å and 2 Cu at 2.88 Å [CuS₄ tetrahedron]", "Cu2": "4 S (2 at 2.39 and 2 at 2.40 Å) and 3 Cu (2 at 2.82 and 1 at 2.88 Å) [CuS₄ tetrahedron, angles 106 to 112°]", "Mn": "4 O (2 at 1.98, 1 at 2.00 and 1 at 2.02 Å) and 2 S at 2.96 Å [MnO₄S₂ octahedron, uneven bonds]", "O1, O2 and O3": "2 Mn at 1.98 to 2.02 Å (179 to 180° apart) and 4 Sr at 2.61 to 2.65 Å", "S": "3 Cu (2 at 2.39 and 1 at 2.40 Å), 1 Mn at 2.96 Å and 4 Sr (2 at 3.07 and 2 at 3.09 Å)"}, "shortest_distances_of_other_pairs_Å": {"Sr–Cu": 3.23, "Sr–Mn": 3.3, "Sr–Sr": 3.44, "Mn–Mn": 3.97}, "lowest_mixture_of_other_formulas": [{"formula": "SrS", "space_group": "Fm-3m", "share_of_atoms": 0.377, "formation_energy_eV_per_atom": -2.464, "structure_is_from": "the Materials Project"}, {"formula": "SrMnO3", "space_group": "P6_3/mmc", "share_of_atoms": 0.235, "formation_energy_eV_per_atom": -2.628, "structure_is_from": "the Materials Project"}, {"formula": "Mn3O4", "space_group": "I4_1/amd", "share_of_atoms": 0.165, "formation_energy_eV_per_atom": -2.083}, {"formula": "Cu3S2", "space_group": "P-42_1m", "share_of_atoms": 0.118, "formation_energy_eV_per_atom": -0.267, "structure_is_by_analogy": true}, {"formula": "Cu", "share_of_atoms": 0.106}], "energy_above_that_mixture_meV_per_atom": 21}, "structure": {"cell": {"a": 5.643, "b": 11.289, "c": 17.221}, "sites": [["Sr", "16k", 0.2435, 0.3763, 0.0999], ["Cu", "4a", 0, 0, 0.25], ["Cu", "8g", 0, 0.2553, 0.25], ["Mn", "8j", 0.2453, 0.1259, 0], ["O", "4c", 0, 0, 0], ["O", "4d", 0.5, 0, 0], ["O", "8j", 0.007, 0.7503, 0], ["S", "16k", 0.2419, 0.1271, 0.1718]], "relaxed_in": "r²SCAN", "before_relaxation": {"source": "a calculated one from the Materials Project", "space_group": "Ibam", "cell": {"a": 5.725, "b": 11.459, "c": 17.237}, "sites": [["Sr", "16k", 0.2438, 0.3761, 0.1003], ["Cu", "4a", 0, 0, 0.25], ["Cu", "8g", 0, 0.2546, 0.25], ["Mn", "8j", 0.2454, 0.1258, 0], ["O", "4c", 0, 0, 0], ["O", "4d", 0.5, 0, 0], ["O", "8j", 0.0068, 0.7503, 0], ["S", "16k", 0.2415, 0.1273, 0.1722]]}}, "notes_on_the_results": {"notes": ["A learned potential took the relaxation's first steps, and DFT finished it. Its relaxation looked for no distortion of lower symmetry, except any that an order of spins or orbitals brings. A separate calculation of its harmonic phonons, in the same method, gave an imaginary mode. That may mean that the crystal would distort at 0 K, but in a metal or a magnet it can also be only an error of that calculation. These values are for the structure as given.", "Through its 4 O and 4 S, Sr shares faces with 5 Sr and 4 Mn, edges with 3 Cu, and corners with 8 Sr and 6 Cu. Through its 4 S, Cu1 shares edges with 4 Sr and 2 Cu, and corners with 8 Sr, 4 Cu (Cu–S–Cu 111°) and 4 Mn. Through its 4 S, Cu2 shares edges with 4 Sr and 3 Cu, and corners with 8 Sr, 2 Cu (Cu–S–Cu 111°) and 4 Mn. Through its 4 O and 2 S, Mn shares faces with 8 Sr, and corners with 6 Cu and 4 Mn (Mn–O–Mn 179 to 180°).", "The formation energy is relative to fcc Sr (ferromagnetic in r²SCAN, unlike the real metal; the moments lower that metal by about 8 meV per Sr atom), fcc Cu, antiferromagnetic δ-Mn (lower in r²SCAN than its usual form), O₂ molecules and orthorhombic S₈.", "Another structure of this formula, one from the Materials Project in space group C222, lies 2 meV per atom above the crystal, which counts as a tie, and has nearly the same volume.", "The relaxed crystal is itself among the listed phases, one from the Materials Project, and the Materials Project or the COD lists a sample in its space group.", "The magnetic order is undecided, since the lowest states are too close to rank with confidence."]}, "run_times": {"relaxation_and_ground_state": ["The learned potential PET-OMat, first guess at the structure, which DFT may not use (34 atoms): 10 s on 4 vCPUs (Intel Xeon).", "r²SCAN single point, 16 runs (spin-polarised): from 18 s (34 atoms, 24 k-points) to 3.5 min (68 atoms, 96 k-points) on 16 vCPUs (AMD EPYC), summing to 22 min.", "r²SCAN relaxation (34 atoms, 80 k-points, spin-polarised, 5 steps): 44 s on 16 vCPUs (AMD EPYC).", "r²SCAN single point (68 atoms, 48 k-points, spin-polarised, light settings): 3.2 min on 16 vCPUs (AMD EPYC).", "r²SCAN single point with band energies (68 atoms, 96 k-points, bands at 78 k-points, spin-polarised): 6.2 min on 16 vCPUs (AMD EPYC).", "Together these used 8.6 vCPU-hours."]}}